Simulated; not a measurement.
{"material": "amorphous In₁₂Te₇₁S₁₁Se₆", "nominal_atomic_percent": {"In": 12.0, "S": 11.0, "Se": 6.0, "Te": 71.0}, "how_its_cells_were_made": "A learned potential (a NEP) cooled 6 melts of about 100 atoms (starting temperature 1200 K) at 0.7 K/ps, under 0.3 GPa, and another, PET-MAD, annealed them. VASP, in r²SCAN+rVV10 without spin, then relaxed each glass's atoms and volume at 0 K. The melts were cooled under a load, which was chosen to bring six trial glasses near their measured densities. So fast a quench leaves more disorder than a real glass has, and the composition may really crystallise or unmix.", "caution": "Some of these results are doubtful; see the notes after them.", "cell": "Number 1 of 6. One cell's values scatter about the glass's.", "atoms_in_the_cell": {"In": 12, "S": 11, "Se": 6, "Te": 71}, "structure": {"method": "A learned potential's quench, last relaxed in r²SCAN+rVV10 by our DFT code.", "cubic_cell_side_angstrom": 15.004, "positions_angstrom": {"In": [[2.05, 5.8, 13.65], [2.87, 2.74, 11.85], [3.2, 2.75, 0.74], [3.95, 0.32, 9.06], [7.37, 14.62, 4.0], [5.48, 11.64, 4.72], [7.18, 13.34, 7.38], [5.67, 4.95, 14.24], [5.88, 3.69, 2.87], [8.92, 11.54, 4.92], [6.75, 1.59, 0.06], [10.28, 10.19, 8.05]], "S": [[12.55, 9.41, 8.79], [7.9, 14.84, 1.48], [4.79, 2.52, 13.67], [4.22, 6.01, 12.44], [1.46, 3.37, 13.97], [2.54, 0.47, 11.04], [7.38, 12.04, 3.06], [4.04, 5.09, 1.23], [9.1, 13.9, 5.71], [5.37, 14.06, 5.47], [4.98, 1.49, 2.06]], "Se": [[9.3, 12.38, 9.12], [6.95, 10.76, 6.7], [7.57, 2.24, 4.65], [7.65, 4.02, 0.98], [5.67, 13.41, 9.53], [10.68, 9.8, 5.54]], "Te": [[12.26, 9.15, 11.29], [3.51, 9.8, 10.3], [13.33, 7.51, 1.08], [0.83, 13.82, 13.51], [12.77, 2.99, 1.76], [11.4, 12.6, 2.71], [1.96, 8.03, 0.28], [7.24, 0.3, 11.02], [2.77, 10.77, 5.83], [12.82, 9.77, 14.46], [12.77, 5.14, 13.07], [1.98, 13.11, 3.27], [6.99, 7.16, 8.21], [0.92, 5.0, 2.61], [7.85, 8.37, 3.86], [13.74, 13.62, 0.34], [0.58, 9.42, 13.31], [14.87, 0.3, 7.63], [14.37, 3.62, 6.81], [2.33, 7.67, 9.12], [13.04, 1.05, 14.04], [7.38, 12.14, 14.15], [10.82, 14.49, 8.75], [12.33, 11.94, 11.52], [5.38, 7.82, 2.75], [11.42, 1.91, 5.66], [2.08, 6.66, 4.91], [14.85, 10.79, 8.36], [13.27, 5.21, 3.46], [3.84, 8.31, 6.7], [13.25, 10.82, 3.87], [4.65, 4.34, 10.23], [1.5, 2.37, 3.16], [2.42, 14.73, 6.71], [11.68, 0.17, 11.66], [10.08, 4.02, 7.51], [3.83, 10.14, 2.95], [5.44, 2.51, 8.05], [8.54, 1.1, 8.56], [10.02, 13.05, 13.99], [12.93, 14.9, 3.98], [4.76, 5.07, 5.03], [12.77, 2.01, 9.88], [5.97, 8.71, 12.51], [7.94, 10.44, 11.75], [7.27, 7.52, 14.69], [3.61, 2.56, 5.7], [11.02, 6.44, 6.55], [9.06, 8.2, 9.72], [10.22, 10.2, 1.04], [10.73, 7.68, 2.12], [3.81, 13.7, 1.02], [0.51, 4.1, 10.62], [0.45, 6.84, 11.49], [8.76, 2.11, 12.84], [13.86, 13.18, 6.07], [13.8, 6.27, 7.56], [14.5, 7.82, 5.34], [11.52, 4.41, 10.63], [5.65, 14.19, 13.44], [8.13, 6.29, 5.82], [10.99, 4.34, 0.04], [2.54, 11.9, 8.6], [10.22, 0.26, 0.95], [7.63, 4.47, 11.9], [14.97, 12.24, 10.87], [9.87, 2.66, 3.47], [9.34, 6.38, 13.19], [1.81, 3.87, 8.18], [0.3, 11.29, 1.96], [2.55, 11.81, 14.41]]}}, "density": {"method": "The volume that VASP's r²SCAN+rVV10 gave after the learned potential's quench.", "known_error": "It was about 4% under the measured density in 32 chalcogenide glasses and films.", "g_per_cm3": 5.54}, "thermal_conductivity": {"method": "Calculated by the harmonic theory of Allen and Feldman, in r²SCAN+rVV10 without spin, by our plane-wave PAW DFT code. That relaxed the cell's atoms again at its volume, to 0.003 eV/Å, and found its force constants by perturbation theory, at 300 eV and Γ. They were interpolated to 4×4×4 wavevectors, with the long-ranged forces of the Born charges. A mode's diffusivity sums its couplings to the others by the heat flux, and we gave that sum's delta function a Gaussian's standard deviation of 0.3 meV, which is four spacings of the lower half of the modes. The modes have Bose–Einstein statistics, and the structure is frozen at every temperature. Anharmonicity, the long free paths of sound waves, any electrons' heat and a film's interfaces are left out.", "known_error": "It usually reads low, and it failed its check on changes. For about 35 chalcogenide glasses and films at room temperature, it gave a median of about 0.75 of the measured value, and 0.6 to 1.15 for eight in ten. Most bulk selenides read about 0.7, as did Ge₂Sb₂Te₅, the best-measured film, while one laboratory's films and two Te-rich glasses mostly read high. It followed the changes among bulk Ge–Ga–Se glasses, but among like tellurides it did worse than assuming none. Other temperatures are unchecked, and many such glasses soften or crystallise below 600 K.", "at_300_k_w_per_m_k": 0.142, "along_x_y_and_z_at_300_k_w_per_m_k": [0.139, 0.131, 0.157], "by_temperature_w_per_m_k": {"100 K": 0.133, "150 K": 0.138, "200 K": 0.141, "250 K": 0.142, "300 K": 0.142, "400 K": 0.143, "500 K": 0.143, "600 K": 0.143}}, "dielectric_response": {"method": "Perturbation theory in r²SCAN+rVV10 by our DFT code, on one shifted k-point, with the ions' part from the harmonic modes at Γ. One soft mode can dominate that part in a cell.", "known_error": "These weren't checked against measurements, and defect levels in a quenched cell's gap can inflate them. In 99 chalcogenide cells the electronic constant was a median 6% above that of a method in VASP, and the static one 9%. In this cell, the program warned that the k-points may be too few for this response.", "electronic_dielectric_constant": 15.3, "static_dielectric_constant": 41.0, "mean_born_charges_e": {"In": 3.33, "S": -2.73, "Se": -2.53, "Te": 0.07}}, "notes_on_the_results": {"caution": ["Some or all of this glass's cells have partly unmixed, into domains about as wide as a cell. So the values can depend on the cell's size, and needn't be a uniform glass's. "]}, "run_times": ["r²SCAN+rVV10 relaxation, perturbation theory with a field and Allen–Feldman sums in our DFT code (100 atoms): 3,094 s on 16 vCPUs (AMD EPYC)."]}